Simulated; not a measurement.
{"series": "Responses to fields and strains: Fluorite oxides with 2 Gd on cation sites, 1 Ce on cation sites and 1 anion vacancy, in a cell of 32 formula units, stress-free", "what_changes": "the host", "about": "These values are gathered from the members' own records, and the series may have further members that aren't given here. A pair of members is compared in the methods that have both. The methods disagree on it if two put it in opposite orders, each by more than any stated margin, and it's otherwise too close to tell if one is within that margin. Signs are counted likewise. A percentage is null where the mean size is within the margin. Agreement between methods doesn't show that they're right.", "quantities": [{"quantity": "the polar phase's mean static permittivity", "methods_and_checks": ["DFT, for one domain at 0 K, from structures that the learned potential PET-MAD proposed. Each functional has its own relaxations. Against measurements, the static permittivity of stress-free cells in r²SCAN+rVV10 had errors of −31 to +145% (8 values) in HfO2 and its alloys and −11 to +27% (6 values) in ZrO2 and its alloys."], "members": [{"member": "Hf0.5Zr0.5O2", "r²SCAN+rVV10": 23.9, "r²SCAN": 24.6, "PBEsol": 25.3, "LDA": 24.1, "HSE06": 23.8}, {"member": "HfO2", "r²SCAN+rVV10": 21.9, "r²SCAN": 22.6, "PBEsol": 23.3, "LDA": 22.2, "HSE06": 21.8}, {"member": "ZrO2", "r²SCAN+rVV10": 26.3, "r²SCAN": 27.1, "PBEsol": 27.8, "LDA": 26.4, "HSE06": 26.1}], "agreement": {"margin": 0.3, "all methods": {"on_each_member's_sign": {"agree": 3, "disagree": 0}, "on_each_pair's_order": {"agree": 3, "disagree": 0}}, "r²SCAN against r²SCAN+rVV10": {"on_each_member's_sign": {"agree": 3, "disagree": 0}, "on_each_pair's_order": {"agree": 3, "disagree": 0}, "mean_difference": 0.733, "mean_absolute_difference_as_percent_of_the_mean_size": 3.1, "mean_absolute_difference_in_changes_between_members_as_percent_of_their_mean_size": 2.3}, "PBEsol against r²SCAN+rVV10": {"on_each_member's_sign": {"agree": 3, "disagree": 0}, "on_each_pair's_order": {"agree": 3, "disagree": 0}, "mean_difference": 1.43, "mean_absolute_difference_as_percent_of_the_mean_size": 6.0, "mean_absolute_difference_in_changes_between_members_as_percent_of_their_mean_size": 2.3}, "LDA against r²SCAN+rVV10": {"on_each_member's_sign": {"agree": 3, "disagree": 0}, "on_each_pair's_order": {"agree": 3, "disagree": 0}, "mean_difference": 0.2, "mean_absolute_difference_as_percent_of_the_mean_size": 0.8, "mean_absolute_difference_in_changes_between_members_as_percent_of_their_mean_size": 4.5}, "HSE06 against r²SCAN+rVV10": {"on_each_member's_sign": {"agree": 3, "disagree": 0}, "on_each_pair's_order": {"agree": 3, "disagree": 0}, "mean_difference": -0.133, "mean_absolute_difference_as_percent_of_the_mean_size": 0.6, "mean_absolute_difference_in_changes_between_members_as_percent_of_their_mean_size": 2.3}}}, {"quantity": "the polar phase's e33, in C/m²", "methods_and_checks": ["DFT, for one domain at 0 K, from structures that the learned potential PET-MAD proposed. Each functional has its own relaxations. Signs are for an axis along the polarisation, as counted from the fluorite structure. This quantity wasn't checked against measurements in HfO2 or ZrO2."], "members": [{"member": "Hf0.5Zr0.5O2", "r²SCAN+rVV10": -1.43, "r²SCAN": -1.27, "PBEsol": -1.31, "LDA": -1.5, "HSE06": -1.19}, {"member": "HfO2", "r²SCAN+rVV10": -1.36, "r²SCAN": -1.25, "PBEsol": -1.28, "LDA": -1.41, "HSE06": -1.22}, {"member": "ZrO2", "r²SCAN+rVV10": -1.51, "r²SCAN": -1.32, "PBEsol": -1.37, "LDA": -1.56, "HSE06": -1.21}], "agreement": {"margin": 0.015, "all methods": {"on_each_member's_sign": {"agree": 3, "disagree": 0}, "on_each_pair's_order": {"agree": 1, "disagree": 1, "too_close_to_tell": 1}}, "r²SCAN against r²SCAN+rVV10": {"on_each_member's_sign": {"agree": 3, "disagree": 0}, "on_each_pair's_order": {"agree": 3, "disagree": 0}, "mean_difference": 0.153, "mean_absolute_difference_as_percent_of_the_mean_size": 10.7, "mean_absolute_difference_in_changes_between_members_as_percent_of_their_mean_size": 53.3}, "PBEsol against r²SCAN+rVV10": {"on_each_member's_sign": {"agree": 3, "disagree": 0}, "on_each_pair's_order": {"agree": 3, "disagree": 0}, "mean_difference": 0.113, "mean_absolute_difference_as_percent_of_the_mean_size": 7.9, "mean_absolute_difference_in_changes_between_members_as_percent_of_their_mean_size": 40.0}, "LDA against r²SCAN+rVV10": {"on_each_member's_sign": {"agree": 3, "disagree": 0}, "on_each_pair's_order": {"agree": 3, "disagree": 0}, "mean_difference": -0.0567, "mean_absolute_difference_as_percent_of_the_mean_size": 4.0, "mean_absolute_difference_in_changes_between_members_as_percent_of_their_mean_size": 13.3}, "HSE06 against r²SCAN+rVV10": {"on_each_member's_sign": {"agree": 3, "disagree": 0}, "on_each_pair's_order": {"agree": 1, "disagree": 1, "too_close_to_tell": 1}, "mean_difference": 0.227, "mean_absolute_difference_as_percent_of_the_mean_size": 15.8, "mean_absolute_difference_in_changes_between_members_as_percent_of_their_mean_size": 106.7}}}, {"quantity": "the polar phase's d33 with its plane clamped, in pm/V", "methods_and_checks": ["DFT, for one domain at 0 K, from structures that the learned potential PET-MAD proposed. Each functional has its own relaxations. Signs are for an axis along the polarisation, as counted from the fluorite structure. This quantity wasn't checked against measurements in HfO2 or ZrO2."], "members": [{"member": "Hf0.5Zr0.5O2", "r²SCAN+rVV10": -3.9, "r²SCAN": -3.44, "PBEsol": -3.68, "LDA": -4.03, "HSE06": -3.11}, {"member": "HfO2", "r²SCAN+rVV10": -3.58, "r²SCAN": -3.27, "PBEsol": -3.47, "LDA": -3.67, "HSE06": -3.14}, {"member": "ZrO2", "r²SCAN+rVV10": -4.17, "r²SCAN": -3.62, "PBEsol": -3.89, "LDA": -4.23, "HSE06": -3.17}], "agreement": {"margin": 0.05, "all methods": {"on_each_member's_sign": {"agree": 3, "disagree": 0}, "on_each_pair's_order": {"agree": 1, "disagree": 0, "too_close_to_tell": 2}}, "r²SCAN against r²SCAN+rVV10": {"on_each_member's_sign": {"agree": 3, "disagree": 0}, "on_each_pair's_order": {"agree": 3, "disagree": 0}, "mean_difference": 0.44, "mean_absolute_difference_as_percent_of_the_mean_size": 11.3, "mean_absolute_difference_in_changes_between_members_as_percent_of_their_mean_size": 40.7}, "PBEsol against r²SCAN+rVV10": {"on_each_member's_sign": {"agree": 3, "disagree": 0}, "on_each_pair's_order": {"agree": 3, "disagree": 0}, "mean_difference": 0.203, "mean_absolute_difference_as_percent_of_the_mean_size": 5.2, "mean_absolute_difference_in_changes_between_members_as_percent_of_their_mean_size": 28.8}, "LDA against r²SCAN+rVV10": {"on_each_member's_sign": {"agree": 3, "disagree": 0}, "on_each_pair's_order": {"agree": 3, "disagree": 0}, "mean_difference": -0.0933, "mean_absolute_difference_as_percent_of_the_mean_size": 2.4, "mean_absolute_difference_in_changes_between_members_as_percent_of_their_mean_size": 11.9}, "HSE06 against r²SCAN+rVV10": {"on_each_member's_sign": {"agree": 3, "disagree": 0}, "on_each_pair's_order": {"agree": 1, "disagree": 0, "too_close_to_tell": 2}, "mean_difference": 0.743, "mean_absolute_difference_as_percent_of_the_mean_size": 19.1, "mean_absolute_difference_in_changes_between_members_as_percent_of_their_mean_size": 94.9}}}, {"quantity": "the tetragonal phase's mean static permittivity", "methods_and_checks": ["DFT, for one domain at 0 K, from structures that the learned potential PET-MAD proposed. Each functional has its own relaxations. Against measurements, the static permittivity of stress-free cells in r²SCAN+rVV10 had errors of −31 to +145% (8 values) in HfO2 and its alloys and −11 to +27% (6 values) in ZrO2 and its alloys."], "members": [{"member": "Hf0.5Zr0.5O2", "note": "In r²SCAN the tetragonal cell has distorted with the cell's own period, and only 71% of the Hf and Zr that could have eight bonds keep them. That can halve its permittivity. The other methods are in a less distorted form.", "r²SCAN+rVV10": 44.4, "r²SCAN": 45.9, "PBEsol": 47.8, "LDA": 40.5, "HSE06": 47.6}, {"member": "HfO2", "note": "In r²SCAN+rVV10, r²SCAN, PBEsol and HSE06 the tetragonal cell has distorted with the cell's own period, and only 43 to 67% of the Hf and Zr that could have eight bonds keep them. That can halve its permittivity. The other methods are in a less distorted form. In r²SCAN+rVV10 the tetragonal cell would deform if it were wholly free, so its permittivity is only that of a held cell. The other methods weren't tested for that. The tetragonal phase's ions don't respond linearly to fields of ±1 MV/cm in r²SCAN+rVV10, so its linear values may hold only for much smaller ones.", "PBEsol": 37.6, "LDA": 38.1, "HSE06": 37.8}, {"member": "ZrO2", "r²SCAN+rVV10": 40.0, "r²SCAN": 45.0, "PBEsol": 43.1, "LDA": 36.0, "HSE06": 44.5}]}, {"quantity": "the monoclinic phase's mean static permittivity", "methods_and_checks": ["DFT, for one domain at 0 K, from structures that the learned potential PET-MAD proposed. Each functional has its own relaxations. Against measurements, the static permittivity of stress-free cells in r²SCAN+rVV10 had errors of −31 to +145% (8 values) in HfO2 and its alloys and −11 to +27% (6 values) in ZrO2 and its alloys."], "members": [{"member": "Hf0.5Zr0.5O2", "r²SCAN+rVV10": 18.8, "r²SCAN": 19.3, "PBEsol": 19.7, "LDA": 18.7, "HSE06": 18.5}, {"member": "HfO2", "r²SCAN+rVV10": 18.1, "r²SCAN": 18.5, "PBEsol": 19.0, "LDA": 18.2, "HSE06": 17.8}, {"member": "ZrO2", "r²SCAN+rVV10": 20.5, "r²SCAN": 20.9, "PBEsol": 21.3, "LDA": 20.1, "HSE06": 20.1}], "agreement": {"margin": 0.2, "all methods": {"on_each_member's_sign": {"agree": 3, "disagree": 0}, "on_each_pair's_order": {"agree": 3, "disagree": 0}}, "r²SCAN against r²SCAN+rVV10": {"on_each_member's_sign": {"agree": 3, "disagree": 0}, "on_each_pair's_order": {"agree": 3, "disagree": 0}, "mean_difference": 0.433, "mean_absolute_difference_as_percent_of_the_mean_size": 2.3, "mean_absolute_difference_in_changes_between_members_as_percent_of_their_mean_size": 4.2}, "PBEsol against r²SCAN+rVV10": {"on_each_member's_sign": {"agree": 3, "disagree": 0}, "on_each_pair's_order": {"agree": 3, "disagree": 0}, "mean_difference": 0.867, "mean_absolute_difference_as_percent_of_the_mean_size": 4.5, "mean_absolute_difference_in_changes_between_members_as_percent_of_their_mean_size": 4.2}, "LDA against r²SCAN+rVV10": {"on_each_member's_sign": {"agree": 3, "disagree": 0}, "on_each_pair's_order": {"agree": 3, "disagree": 0}, "mean_difference": -0.133, "mean_absolute_difference_as_percent_of_the_mean_size": 1.0, "mean_absolute_difference_in_changes_between_members_as_percent_of_their_mean_size": 20.8}, "HSE06 against r²SCAN+rVV10": {"on_each_member's_sign": {"agree": 3, "disagree": 0}, "on_each_pair's_order": {"agree": 3, "disagree": 0}, "mean_difference": -0.333, "mean_absolute_difference_as_percent_of_the_mean_size": 1.7, "mean_absolute_difference_in_changes_between_members_as_percent_of_their_mean_size": 4.2}}}]}